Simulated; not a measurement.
{"conductor": "CoSi2 (fluorite)", "boundary": "Σ5 (310)[001] symmetric tilt boundary", "disorientation_deg": 36.9, "guest": "Ta in place of Si", "series": ["The resistance that guests add to the Σ5 (310)[001] symmetric tilt boundary of CoSi2 (fluorite)", "The resistance that Ta adds to conductors' grain boundaries"], "method": "Landauer transmission at zero bias between two semi-infinite perfect crystals, from plane-wave PAW DFT in our DFT code, in r²SCAN, PBEsol and LAK (the meta-GGA of Lebeda, Aschebrock and Kümmel), all on one structure. The junction's potential comes from a slab of 357 atoms, with about 15 Å or more of each crystal, k-points that span 38 Å or more, a Gaussian smearing of 0.1 eV and no search for lower electronic states. Each crystal's potential comes from a bulk run of its own. The plane waves fade out smoothly around 510 eV in r²SCAN, 390 eV in PBEsol and 570 eV in LAK. The conductance per area, G, is averaged over the electrons' energies at 300 K, with the atoms at rest, and is summed over 310 inequivalent k-points in r²SCAN, which the program refined. With G₁ and G₂ the perfect crystals' ballistic conductances, the specific resistance is 1/G − (1/G₁ + 1/G₂)/2, a formula that takes the arriving electrons' directions to be randomised. 1 fΩ m² is 10⁻¹⁵ Ω m². Those sizes and methods are of the cell with 1.12 guests per nm². The clean boundary has the same cutoffs, in its own repeat.", "structure_found_by": "The clean boundary is flat, ordered and at 0 K. 6,984 trials on interatomic potentials, ranked by the learned potential PET-MAD, proposed its forms, at the crystal's own composition. r²SCAN relaxed the best in a periodic bicrystal, whose boundaries are about 12 Å apart, and this is the lowest that ended soundly, or the simplest that ties with it. It was then set between two perfect crystals at r²SCAN's lattice, which were held at the offset of that bicrystal's grains, and r²SCAN relaxed the 19 Å between them again, in a slab with about 7 Å or more of each. At 1.12 guests per nm², a learned potential proposed the guest's sites, r²SCAN relaxed 7 of them, and the lowest sound one was taken. Every cell was relaxed as a bicrystal with guests at one of its two boundaries, whose grains could part and slide, and then between perfect crystals as the clean one was. The guests are an ordered array, and not a random one. The dilute guest had no moment over 0.1 μB, so no cell has spin.", "tests": "On 15 ordered grain boundaries in 11 conductors, 25 Å of each crystal in the slab changed the resistance by at most 0.5%. Relaxing a region about 10 Å thicker around each of those boundaries changed its resistance by at most 2%. As a second code, SIESTA with TBtrans repeated 200 of our smaller ordered boundaries in PBEsol, on the same structures and by the same formula. Of those, 95 had a guest, and 183 were drawn at random. It gave no result on 2 more. Our DFT code's whole resistance differed from SIESTA's by a median 1.3%, and by at most 20%. In seven null tests, in which the guest was the host's own atom in a shaken supercell, the resistance came within 1.5% of the clean boundary's, and our margin for a real change is twice that. Without the refined run, what the guests add in the main method moved by a median 0.2% of the clean boundary's resistance, and by at most 3%, in 51 cells of 19 cases. A null test at copper's coherent twin was then 3.6% off, so without that run the margin is 7% at a boundary that reflects under a tenth.", "lab_check": "We found no usable measurement of what a known amount of an impurity adds to a boundary's resistance. On elemental metals' clean boundaries this method missed its lab check, as in earlier studies, since real polycrystals resisted up to several times as much.", "doubts": ["Some of these results are doubtful; see the notes after them."], "the_dilute_site": {"about": "In r²SCAN, PBEsol and RPBE, on r²SCAN's structures, scaled to each method's lattice, at a fixed length and at 0 K. A negative energy favours the boundary over the guest's lowest such site in the bulk. In 20 tests, twice the area moved such an energy by about 0.04 eV on average (3 to 6% of the mean size), and by 0.2 eV at most. The lab check above isn't of these energies.", "sort": "in place of Si", "distance_from_the_boundary's_plane_A": 0.69, "segregation_energy_eV": {"r²SCAN": -1.31, "PBEsol": -1.14, "RPBE": -1.03}}, "by_coverage": [{"guests_per_nm2": 1.12, "guests'_spacing_along_their_rows_and_between_those_A": [8.4, 10.6], "doubts": ["Some of these results are doubtful; see the notes after them."], "results": {"r²SCAN": {"specific_resistance_fOhm_m2": 2.48, "conductance_per_fOhm_m2": 0.2673, "perfect_crystal's_ballistic_conductance_per_fOhm_m2": 0.795, "percent_of_channels_reflected": 66.4, "program's_estimate_of_the_k_sum's_error_in_the_conductance_percent": 0.7}, "PBEsol": {"specific_resistance_fOhm_m2": 2.35, "conductance_per_fOhm_m2": 0.2791, "perfect_crystal's_ballistic_conductance_per_fOhm_m2": 0.809, "percent_of_channels_reflected": 65.5, "program's_estimate_of_the_k_sum's_error_in_the_conductance_percent": 0.6}, "LAK": {"specific_resistance_fOhm_m2": 2.61, "conductance_per_fOhm_m2": 0.2575, "perfect_crystal's_ballistic_conductance_per_fOhm_m2": 0.787, "percent_of_channels_reflected": 67.3, "program's_estimate_of_the_k_sum's_error_in_the_conductance_percent": 0.7}}, "clean_boundary's_specific_resistance_fOhm_m2": {"r²SCAN": 2.35, "PBEsol": 2.23, "LAK": 2.47}, "added_resistance_fOhm_m2": {"r²SCAN": 0.13, "PBEsol": 0.12, "LAK": 0.14}, "added_as_percent_of_the_clean": {"r²SCAN": 6, "PBEsol": 5, "LAK": 6}, "agreement": "All 3 methods with a value have it raise the resistance, by 5% to 6%.", "in_r²SCAN": {"guest's_neighbours_within_1.25_times_its_shortest_bonds_A": {"Co": [2.53, 2.68, 2.75, 2.94, 3.05], "Si": [2.54, 2.55, 2.59, 2.66, 2.69, 2.84, 2.92, 2.98]}, "widening_over_the_clean_boundary_A": -0.02, "grains'_slide_from_the_start_A": 0.08, "largest_change_in_a_distance_under_3.5_A_from_the_start_A": 0.04, "guest's_Bader_charge_e": 1.24}, "notes_on_the_results": {"doubts": ["In r²SCAN and PBEsol and LAK this cell or the clean one lacks the second, refined self-consistent run, so their difference is less sure."]}}], "the_boundary": {"about": "In r²SCAN, for the clean boundary in the periodic bicrystal. A bond joins unlike atoms within 2.88 Å. An atom is disturbed if its neighbours lie, as a root mean square, over a tenth of the shortest bond from their places in either grain.", "lattice_constants_A": [5.316, 5.316, 5.316], "energy_J_m2": 1.29, "excess_volume_A3_per_A2": 0.22, "repeat's_area_A2": 89.4, "the_boundary's_plane_is": "no mirror or glide plane", "disturbed_atoms_per_nm2": 56.0, "net_bonds_missing_per_nm2": 7.8, "shortest_distances_A": {"bicrystal": {"Co–Co": 2.49, "Co–Si": 2.18, "Si–Si": 2.38}, "bulk": {"Co–Co": 3.76, "Co–Si": 2.3, "Si–Si": 2.66}}}, "structure_at_1.12_guests_per_nm2": {"guest's_place_among_the_atoms_between_counted_from_0": 74, "repeat_in_the_plane_A": [[10.6311, 0.0, 0.0], [0.0, 8.4046, 0.0]], "lower_crystal": {"fills_the_heights_below_A": 2.403, "vectors_A": [[-5.3155, 0.0, 0.0], [0.0, -8.4046, 0.0], [2.6578, -2.5214, 0.8405]], "atoms_A": [["Co", 5.304, 0.142, 6.185], ["Si", 6.633, -0.698, 7.866], ["Si", 9.291, -2.379, 11.228]]}, "atoms_between_A": [["Si", 3.977, 6.027, 2.827], ["Si", 9.286, 6.029, 2.821], ["Si", 1.319, 6.028, 2.825], ["Si", 6.634, 6.027, 2.826], ["Co", 5.305, 1.824, 2.826], ["Co", -0.012, 1.824, 2.822], ["Si", 6.636, 3.503, 3.667], ["Si", 1.319, 3.502, 3.665], ["Si", 3.973, 3.501, 3.666], ["Si", 9.289, 3.502, 3.665], ["Co", 7.961, 7.711, 3.662], ["Co", 2.65, 7.711, 3.665], ["Si", 9.281, 0.99, 4.496], ["Si", 3.984, 0.978, 4.511], ["Si", 6.63, 0.981, 4.514], ["Si", 1.315, 0.984, 4.502], ["Co", -0.019, 5.187, 4.499], ["Co", 5.309, 5.186, 4.505], ["Si", 1.305, 6.877, 5.33], ["Si", 6.633, 6.872, 5.34], ["Si", 9.285, 6.87, 5.342], ["Si", 3.989, 6.876, 5.34], ["Co", 2.646, 2.654, 5.355], ["Co", 7.961, 2.659, 5.355], ["Si", 1.322, 4.353, 6.162], ["Si", 9.281, 4.36, 6.186], ["Co", 10.596, 0.159, 6.178], ["Si", 3.984, 4.335, 6.171], ["Co", 5.317, 0.144, 6.211], ["Si", 6.654, 4.358, 6.182], ["Co", 2.651, 6.037, 6.997], ["Si", 1.309, 1.82, 7.037], ["Si", 3.957, 1.796, 7.039], ["Co", 7.956, 6.06, 7.037], ["Si", 9.274, 1.835, 7.07], ["Si", 6.665, 1.812, 7.074], ["Si", 1.297, 7.692, 7.809], ["Co", -0.003, 3.536, 7.855], ["Co", 5.337, 3.499, 7.854], ["Si", 9.279, 7.749, 7.88], ["Si", 3.986, 7.705, 7.898], ["Si", 6.619, 7.712, 7.913], ["Si", 4.01, 5.193, 8.609], ["Si", 1.327, 5.213, 8.668], ["Si", 9.32, 5.235, 8.683], ["Si", 6.659, 5.177, 8.699], ["Co", 2.581, 0.905, 8.747], ["Co", 7.963, 0.989, 8.823], ["Si", 3.938, 2.628, 9.402], ["Si", 1.323, 2.678, 9.51], ["Si", 9.334, 2.691, 9.559], ["Co", 0.011, 6.992, 9.583], ["Co", 5.274, 6.833, 9.643], ["Si", 6.604, 2.728, 9.671], ["Co", 2.755, 4.336, 10.286], ["Si", 6.538, 0.131, 10.383], ["Co", 8.067, 4.387, 10.376], ["Si", 3.845, 0.114, 10.535], ["Si", 9.301, 0.274, 10.571], ["Si", 1.306, 0.243, 10.604], ["Si", 1.326, 5.997, 11.082], ["Si", 9.129, 6.27, 11.106], ["Co", 5.081, 1.837, 11.154], ["Si", 3.89, 6.024, 11.164], ["Si", 6.621, 5.91, 11.195], ["Co", 0.03, 2.054, 11.367], ["Si", 1.575, 3.592, 12.016], ["Co", 10.28, 4.681, 12.073], ["Si", 4.125, 3.65, 12.211], ["Co", 6.489, 3.588, 12.252], ["Si", 8.718, 3.112, 12.28], ["Si", 6.9, 1.332, 12.423], ["Co", 7.824, 7.649, 12.451], ["Co", 2.544, 7.365, 12.472], ["Ta", 2.466, 1.409, 13.087], ["Si", 10.46, 1.427, 13.417], ["Si", 6.588, 5.634, 13.551], ["Si", 1.175, 5.622, 13.554], ["Si", 3.825, 5.759, 13.573], ["Si", 9.124, 5.816, 13.582], ["Co", 5.069, 1.755, 13.605], ["Co", 2.634, 3.928, 14.179], ["Si", 3.996, 8.216, 14.343], ["Co", 7.952, 4.009, 14.342], ["Si", 1.238, 7.987, 14.367], ["Si", 6.499, 8.297, 14.369], ["Si", 9.121, 8.141, 14.4], ["Co", 5.233, 6.521, 15.118], ["Si", 6.539, 2.383, 15.23], ["Co", 10.52, 6.499, 15.227], ["Si", 1.231, 2.416, 15.256], ["Si", 9.155, 2.36, 15.286], ["Si", 3.881, 2.362, 15.36], ["Co", 2.515, 0.644, 15.93], ["Si", 3.879, 4.855, 16.03], ["Si", 1.258, 4.833, 16.028], ["Co", 7.858, 0.64, 16.051], ["Si", 6.565, 4.854, 16.056], ["Si", 9.19, 4.834, 16.078], ["Si", 3.885, 7.382, 16.845], ["Co", 10.55, 3.162, 16.894], ["Si", 6.525, 7.353, 16.891], ["Si", 1.222, 7.378, 16.91], ["Si", 9.196, 7.368, 16.916], ["Co", 5.212, 3.204, 16.925], ["Co", 2.56, 5.694, 17.693], ["Si", 1.239, 1.462, 17.722], ["Si", 3.862, 1.47, 17.72], ["Si", 6.535, 1.496, 17.732], ["Si", 9.193, 1.488, 17.749], ["Co", 7.868, 5.688, 17.737], ["Si", 9.205, 4.003, 18.577], ["Si", 1.23, 4.017, 18.581], ["Co", 10.53, 8.218, 18.578], ["Co", 5.191, 8.21, 18.551], ["Si", 6.543, 4.019, 18.596], ["Si", 3.876, 4.021, 18.593], ["Si", 3.876, 6.525, 19.407], ["Si", 9.2, 6.527, 19.42], ["Si", 6.531, 6.534, 19.413], ["Si", 1.228, 6.52, 19.405], ["Co", 2.554, 2.317, 19.398], ["Co", 7.864, 2.327, 19.421], ["Si", 1.227, 0.643, 20.264], ["Si", 6.529, 0.637, 20.248], ["Si", 3.881, 0.638, 20.26], ["Si", 9.191, 0.644, 20.263], ["Co", 10.529, 4.843, 20.256], ["Co", 5.205, 4.852, 20.264], ["Si", 9.199, 3.164, 21.102], ["Si", 3.875, 3.162, 21.097], ["Si", 1.228, 3.159, 21.095], ["Si", 6.534, 3.165, 21.102], ["Co", 7.865, 7.367, 21.094], ["Co", 2.55, 7.363, 21.09], ["Si", 6.539, 5.687, 21.937], ["Si", 1.222, 5.685, 21.935], ["Si", 9.195, 5.685, 21.934], ["Si", 3.877, 5.686, 21.938], ["Co", 5.207, 1.483, 21.938], ["Co", 10.525, 1.482, 21.941]], "upper_crystal": {"fills_the_heights_above_A": 22.358, "vectors_A": [[5.3155, 0.0, 0.0], [0.0, 8.4046, 0.0], [-2.6578, 2.5214, 0.8405]], "atoms_A": [["Co", 10.523, 1.482, 13.534], ["Si", 9.194, 2.322, 15.215], ["Si", 6.536, 4.003, 18.576]]}}, "notes_on_the_results": {"doubts": ["Few or none of the search's random starts led straight to this form, so a lower one may well exist."]}, "run_times": ["r²SCAN relaxation between two leads, in our DFT code (231 atoms): 19 s on one H200.", "r²SCAN relaxation of a bicrystal and its third vector, in our DFT code, 2 runs (174 atoms): 60 to 123 s each on 32 vCPUs (AMD EPYC).", "r²SCAN relaxation between two leads, in our DFT code (237 atoms): 229 s on 32 vCPUs (AMD EPYC).", "r²SCAN transmission in our DFT code, 2 runs (351 to 357 atoms): 382 to 470 s each on one H100.", "PBEsol transmission in our DFT code, 2 runs (351 to 357 atoms): 323 to 338 s each on one H100.", "LAK transmission in our DFT code, 2 runs (351 to 357 atoms): 429 to 471 s each on one H100."]}